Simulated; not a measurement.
{"subject": "A step of wet etching: the Si–Si bond of Si(SiH₃)F₂–SiH₃, attacked in water by F⁻, with 1 further water molecule", "context": "The cluster is a free molecule that stands for one site of silicon, with no lattice to hold it. The etchant is met in ammonium fluoride and buffered HF. Clusters and etchants are crossed systematically, so this needn't be a workable etch, and one step's rate isn't a film's etch rate.", "cluster_smiles": "F[Si:1](F)([SiH3])[SiH3:2]", "etchant_smiles": "[F-:3]", "numbered_atoms": "1 is the centre, 2 leaves it, and 3 or an atom like it attacks. Protons on N, O, S and halogens are free to move, so the names are of the starting forms.", "total_charge": -1, "method": {"search": "A learned potential (OrbMol-v2), with a correction for the solvent that we fitted to DFT, searched at random for the complexes, intermediates and saddles, with protons passing directly or by way of the other molecules. It kept only paths on which the named etchant breaks the named bond, though a water may bind the centre too, and which leave the cluster's other bonds whole. So an attack by another of the molecules, on another bond or on a capping group may be faster. Most of that search ran on a quicker network that we taught to copy the potential, which then refined the lowest. All structures are closed shells, so no path by way of radicals, or of the solid's own electrons and holes, was searched.", "structures_and_vibrations": "B3LYP-D4 in PySCF, in a C-PCM continuum of water with SMD's radii (but at least 2 Å for metals), then converged the lowest candidates, followed each saddle downhill to both its ends by relaxations in short steps, and gave the vibrations, by differences of its forces. Its basis is def2-SVP on H to F, and def2-TZVP on heavier atoms without the main groups' f functions, with diffuse functions on N, chalcogens and halogens. Every structure, vibration and energy here is from DFT or beyond. ", "energies": "Final energies are single points by PySCF, in the def2-TZVPD basis with density fitting, in SMD's continuum of water at 25 °C, with SMD18's radii for Br and I and at least 2 Å for each metal. Elements past Kr have def2's scalar-relativistic core potentials, and there is no other relativity, no spin–orbit coupling and no counterpoise correction. The second continuum is C-PCM, with 1.2 times the van der Waals radii (1.32 Å for H, and at least 2.4 Å for metals) and no surface tensions. The values in a vacuum are on the same structures. There most ions with two or more negative charges don't bind their last electrons, which only the basis holds in. CCSD(T) is a composite estimate of its basis limit in a vacuum, with ωB97M-V's solvation energy added: Hartree–Fock in quadruple zeta, MP2's correlation extrapolated from triple and quadruple zeta (both by PySCF), and Psi4's DLPNO-CCSD(T) less its local MP2 in triple zeta, with its normal cut-offs, but for a tight one on pairs and looser ones on triples. The bases are jun-cc-pV(n+d)Z for H, B to F and Al to Cl, cc-pwCVnZ for the d block, and aug-cc-pwCVnZ less its highest diffuse shell for the heavier p block, with core potentials from Cu on. The d block's outer cores and the heavier p block's d shells are correlated, and other cores are frozen. On 14 small reactions of ours, the local approximation was 0.014 eV (0.6% of their mean size) from canonical CCSD(T) on average, and at most 0.04 eV (3%), and bound every complex a little too weakly. ωB97M-V was repeated in def2-QZVPPD, as a check of the basis. Psi4 repeated ωB97M-V as a second code, with PCMSolver's IEF-PCM on the same spheres, in the median of five tilings. It began from PySCF's orbitals in a small basis, and took from PySCF SMD's surface tensions and any core potentials' integrals.", "charges_and_bond_orders": "Charges, Wiberg's bond orders (both in intrinsic atomic orbitals) and frontier levels are ωB97M-V's in SMD. Atoms are numbered by their lines in that point's own structure, and angles are in degrees.", "free_energies": "A free energy adds to each method's energy the zero-point and thermal terms of a rigid rotor and harmonic oscillator, with Grimme's free-rotor entropy for soft modes, at 1 mol/L. Each state is the lowest arrangement that was found for it, with no symmetry number or entropy of conformers, so values are for one bond. Changes of conformer and of hydrogen bonds, the moves of protons away from an intermediate's centre or within the reactants' and products' complexes, and a metal's uptake of water are all taken to be fast.", "barriers_and_rates": "The barrier is the largest rise in free energy along the path, from the separate reactants, their complex, or any intermediate that is reached before that rise's top. B3LYP-D4, with estimated thermal terms, judges which minima off the path are so reached. But where such a minimum seemed deep enough to raise the barrier, and its way in lay within about 30 kJ/mol of that top, ωB97M-V at 25 °C settles it for all methods. Every method's barrier is along the path that is lowest by ωB97M-V, which needn't be its own lowest. Rates are Eyring's, with no tunnelling or recrossing. The continuum is that of pure water at 25 °C at every temperature, which is a rough stand-in for a hot or concentrated bath, and its own entropy is counted in the energy. Bringing molecules together costs a gas's entropy here, so a barrier from the separate reactants probably grows too fast with temperature, by roughly 15 kJ/mol in 100 K, and these rates give no reliable activation energy."}, "known_errors": "These calculations missed their check against measurements, in every method. On 31 measured rates of molecules in water, ωB97M-V's barriers are 13 kJ/mol (17%) off on average, which is over a hundredfold in rate. It orders 49 of 53 clearly different pairs of molecules' rates rightly, but its differences are about as far off as the measured ones are large. Against 19 etch rates of Si, Ge and their compounds, each taken as one site's barrier, it's 27 kJ/mol (30%) off, and orders only 16 of 21 clear pairs rightly, so it doesn't predict selectivities. Its 22 activation energies are 30 kJ/mol (51%) too low on average. No molecule tested an oxidation, fluoride's attack on Si, or any bond of Si or Ge but Si–O, and nothing tested HfO₂, ZrO₂, a low-k film or any III–V compound but AlN. For Si–Si and Si–H bonds, ωB97M-V's barriers are 4 kJ/mol (5%) off on average against five etch rates of silicon, in baths with no oxidant. The continuum alone hydrates a small ion too weakly, so with few waters the separate reactants lie too high, by tens of kJ/mol where there are none, and the levels above them are too low. The barrier can still be much higher, with so little water to carry a proton or hydrate the group that leaves. In our own tests, three new searches in place of the one, with an earlier and less thorough way of following them up, moved 102 barriers by 4 kJ/mol (6%) on average, 13 of them by over 10, and by at most 26. Converging and vibrating the structures again in a triple-zeta basis on every atom moved 21 smaller cases' barriers by 1.2 kJ/mol (1.4%) on average, and by at most 4. The forces leave out the grid's response. Adding it, on a finer grid, moved 34 structures' free energies by 0.3 kJ/mol on average (0.4% of a typical barrier), and by at most 3.", "separate_reactants": {"about": "The zero of every level is the cluster alone at 1 mol/L, and the etchant together with its waters at 1 mol/L, each in the continuum.", "cluster": {"centre": "Si2", "centre's_charge": 1.17, "centre's_neighbours": [{"atoms": "Si2–Si5", "group": "SiH₃, which leaves", "length_ang": 2.356, "bond_order": 0.94, "charge": 0.35}, {"atoms": "Si2–F1", "group": "F", "length_ang": 1.63, "bond_order": 0.62, "charge": -0.58, "hydrogen_bonds_accepted": 0, "angle_from_the_leaving_atom": 108}, {"atoms": "Si2–F3", "group": "F", "length_ang": 1.63, "bond_order": 0.62, "charge": -0.58, "hydrogen_bonds_accepted": 0, "angle_from_the_leaving_atom": 108}, {"atoms": "Si2–Si4", "group": "SiH₃", "length_ang": 2.356, "bond_order": 0.94, "charge": 0.35, "angle_from_the_leaving_atom": 120}], "highest_filled_eV": -9.652, "lowest_empty_eV": 0.825}, "etchant_with_its_waters": {"molecules": "F⁻ + H₂O", "highest_filled_eV": -10.599}}, "mechanism": "associative: the centre takes a new group, and the bond breaks afterwards", "lowest_path_found": [{"point": "the reactants' complex", "molecules": "Si₃H₆F₂ + F⁻ + H₂O", "free_energy_at_25_C_kJ_per_mol": {"ωB97M-V": 27.7, "PBE0-D3(BJ)": 28.4, "r²SCAN-D4": 25.9, "LC-ωPBE-D3(BJ)": 29.7, "CCSD(T)": 28.5, "ωB97M-V in C-PCM": 30.2}, "energy_without_thermal_terms_by_ωB97M-V_kJ_per_mol": -10.7, "centre": "Si2", "centre's_charge": 1.16, "centre's_neighbours": [{"atoms": "Si2–Si5", "group": "SiH₃, which leaves", "length_ang": 2.356, "bond_order": 0.94, "charge": 0.36}, {"atoms": "Si2–F1", "group": "F", "length_ang": 1.631, "bond_order": 0.62, "charge": -0.58, "hydrogen_bonds_accepted": 0, "angle_from_the_leaving_atom": 108}, {"atoms": "Si2–F3", "group": "F", "length_ang": 1.632, "bond_order": 0.61, "charge": -0.58, "hydrogen_bonds_accepted": 0, "angle_from_the_leaving_atom": 108}, {"atoms": "Si2–Si4", "group": "SiH₃", "length_ang": 2.357, "bond_order": 0.94, "charge": 0.35, "angle_from_the_leaving_atom": 120}], "imaginary_modes_counted_as_real_per_cm": ["6i"]}, {"point": "held point 1", "what": "No lower saddle was found for this part, in which Si2–F6 forms. In its place this is the structure relaxed with Si2–F6 held apart, from which DFT falls to the bonded side when it's let go.", "force_left_on_that_bond_eV_per_ang": 0.13, "free_energy_at_25_C_kJ_per_mol": {"ωB97M-V": 25.6, "PBE0-D3(BJ)": 29.2, "r²SCAN-D4": 24.0, "LC-ωPBE-D3(BJ)": 29.5, "CCSD(T)": 27.6, "ωB97M-V in C-PCM": 27.8}, "energy_without_thermal_terms_by_ωB97M-V_kJ_per_mol": -15.6, "note": "By ωB97M-V, with the thermal terms, it lies under a neighbouring minimum, and so is no barrier from that side.", "centre": "Si2", "centre's_charge": 1.17, "centre's_neighbours": [{"atoms": "Si2–Si5", "group": "SiH₃, which leaves", "length_ang": 2.353, "bond_order": 0.94, "charge": 0.36}, {"atoms": "Si2–F1", "group": "F", "length_ang": 1.634, "bond_order": 0.62, "charge": -0.59, "hydrogen_bonds_accepted": 0, "angle_from_the_leaving_atom": 107}, {"atoms": "Si2–F3", "group": "F", "length_ang": 1.634, "bond_order": 0.62, "charge": -0.59, "hydrogen_bonds_accepted": 0, "angle_from_the_leaving_atom": 107}, {"atoms": "Si2–Si4", "group": "SiH₃", "length_ang": 2.353, "bond_order": 0.94, "charge": 0.36, "angle_from_the_leaving_atom": 123}, {"atoms": "Si2–F6", "group": "F", "length_ang": 3.676, "bond_order": 0, "charge": -0.82, "hydrogen_bonds_accepted": 1, "angle_from_the_leaving_atom": 61}]}, {"point": "intermediate 1", "what": "an adduct", "molecules": "Si₃H₆F₃⁻ + H₂O", "free_energy_at_25_C_kJ_per_mol": {"ωB97M-V": -56.0, "PBE0-D3(BJ)": -47.5, "r²SCAN-D4": -54.8, "LC-ωPBE-D3(BJ)": -48.0, "CCSD(T)": -51.3, "ωB97M-V in C-PCM": -56.0}, "energy_without_thermal_terms_by_ωB97M-V_kJ_per_mol": -101.0, "centre": "Si2", "centre's_charge": 1.24, "centre's_neighbours": [{"atoms": "Si2–Si5", "group": "SiH₃, which leaves", "length_ang": 2.356, "bond_order": 0.91, "charge": 0.3}, {"atoms": "Si2–F1", "group": "F", "length_ang": 1.734, "bond_order": 0.47, "charge": -0.66, "hydrogen_bonds_accepted": 0, "angle_from_the_leaving_atom": 94}, {"atoms": "Si2–F3", "group": "F", "length_ang": 1.66, "bond_order": 0.58, "charge": -0.61, "hydrogen_bonds_accepted": 0, "angle_from_the_leaving_atom": 117}, {"atoms": "Si2–Si4", "group": "SiH₃", "length_ang": 2.355, "bond_order": 0.91, "charge": 0.3, "angle_from_the_leaving_atom": 125}, {"atoms": "Si2–F6", "group": "F", "length_ang": 1.805, "bond_order": 0.4, "charge": -0.64, "hydrogen_bonds_accepted": 1, "angle_from_the_leaving_atom": 87}]}, {"point": "held point 2", "what": "No lower saddle was found for this part, in which Si2–Si5 breaks. In its place this is the structure relaxed with Si2–Si5 held apart, from which DFT falls to the bonded side when it's let go.", "force_left_on_that_bond_eV_per_ang": 0.12, "free_energy_at_25_C_kJ_per_mol": {"ωB97M-V": 0.6, "PBE0-D3(BJ)": 11.5, "r²SCAN-D4": 2.8, "LC-ωPBE-D3(BJ)": 27.1, "CCSD(T)": 4.0, "ωB97M-V in C-PCM": 1.2}, "energy_without_thermal_terms_by_ωB97M-V_kJ_per_mol": -36.4, "note": "By ωB97M-V, with the thermal terms, it lies under a neighbouring minimum, and so is no barrier from that side.", "centre": "Si2", "centre's_charge": 1.66, "centre's_neighbours": [{"atoms": "Si2–Si5", "group": "SiH₃, which leaves", "length_ang": 3.816, "bond_order": 0.06, "charge": -0.3}, {"atoms": "Si2–F1", "group": "F", "length_ang": 1.605, "bond_order": 0.64, "charge": -0.58, "hydrogen_bonds_accepted": 0, "angle_from_the_leaving_atom": 73}, {"atoms": "Si2–F3", "group": "F", "length_ang": 1.604, "bond_order": 0.64, "charge": -0.58, "hydrogen_bonds_accepted": 0, "angle_from_the_leaving_atom": 85}, {"atoms": "Si2–Si4", "group": "SiH₃", "length_ang": 2.33, "bond_order": 0.94, "charge": 0.34, "angle_from_the_leaving_atom": 67}, {"atoms": "Si2–F6", "group": "F", "length_ang": 1.614, "bond_order": 0.63, "charge": -0.58, "hydrogen_bonds_accepted": 0, "angle_from_the_leaving_atom": 172}], "other_imaginary_modes_counted_as_real_per_cm": ["25i"]}, {"point": "intermediate 2", "what": "an intermediate with the bond broken and a new group on the centre", "molecules": "Si₂H₃F₃ + SiH₃⁻ + H₂O", "free_energy_at_25_C_kJ_per_mol": {"ωB97M-V": 2.7, "PBE0-D3(BJ)": 14.3, "r²SCAN-D4": 6.3, "LC-ωPBE-D3(BJ)": 31.1, "CCSD(T)": 7.0, "ωB97M-V in C-PCM": 2.1}, "energy_without_thermal_terms_by_ωB97M-V_kJ_per_mol": -31.6, "centre": "Si2", "centre's_charge": 1.66, "centre's_neighbours": [{"atoms": "Si2–Si5", "group": "SiH₃, which leaves", "length_ang": 3.875, "bond_order": 0.03, "charge": -0.25}, {"atoms": "Si2–F1", "group": "F", "length_ang": 1.617, "bond_order": 0.63, "charge": -0.59, "hydrogen_bonds_accepted": 0, "angle_from_the_leaving_atom": 171}, {"atoms": "Si2–F3", "group": "F", "length_ang": 1.605, "bond_order": 0.64, "charge": -0.58, "hydrogen_bonds_accepted": 0, "angle_from_the_leaving_atom": 69}, {"atoms": "Si2–Si4", "group": "SiH₃", "length_ang": 2.329, "bond_order": 0.93, "charge": 0.36, "angle_from_the_leaving_atom": 75}, {"atoms": "Si2–F6", "group": "F", "length_ang": 1.606, "bond_order": 0.64, "charge": -0.58, "hydrogen_bonds_accepted": 0, "angle_from_the_leaving_atom": 81}]}, {"point": "held point 3", "what": "No lower saddle was found for this part, in which Si2–O7 forms and H14 moves from O7 to Si5. In its place this is the structure relaxed with Si2–O7 held apart, from which DFT falls to the bonded side when it's let go.", "force_left_on_that_bond_eV_per_ang": 0.04, "free_energy_at_25_C_kJ_per_mol": {"ωB97M-V": 6.8, "PBE0-D3(BJ)": 20.2, "r²SCAN-D4": 10.0, "LC-ωPBE-D3(BJ)": 34.9, "CCSD(T)": 10.8, "ωB97M-V in C-PCM": 5.2}, "energy_without_thermal_terms_by_ωB97M-V_kJ_per_mol": -32.4, "centre": "Si2", "centre's_charge": 1.67, "centre's_neighbours": [{"atoms": "Si2–Si5", "group": "SiH₃, which leaves", "length_ang": 4.266, "bond_order": 0, "charge": -0.3}, {"atoms": "Si2–F1", "group": "F", "length_ang": 1.611, "bond_order": 0.63, "charge": -0.58, "hydrogen_bonds_accepted": 0, "angle_from_the_leaving_atom": 132}, {"atoms": "Si2–F3", "group": "F", "length_ang": 1.605, "bond_order": 0.64, "charge": -0.58, "hydrogen_bonds_accepted": 0, "angle_from_the_leaving_atom": 124}, {"atoms": "Si2–Si4", "group": "SiH₃", "length_ang": 2.333, "bond_order": 0.94, "charge": 0.34, "angle_from_the_leaving_atom": 60}, {"atoms": "Si2–F6", "group": "F", "length_ang": 1.6, "bond_order": 0.65, "charge": -0.57, "hydrogen_bonds_accepted": 0, "angle_from_the_leaving_atom": 60}, {"atoms": "Si2–O7", "group": "OH₂", "length_ang": 3.369, "bond_order": 0, "charge": -0.84, "hydrogen_bonds_accepted": 0, "angle_from_the_leaving_atom": 51}]}, {"point": "the products' complex", "molecules": "Si₂H₄OF₃⁻ + SiH₄", "free_energy_at_25_C_kJ_per_mol": {"ωB97M-V": -168.5, "PBE0-D3(BJ)": -139.6, "r²SCAN-D4": -160.8, "LC-ωPBE-D3(BJ)": -149.4, "CCSD(T)": -161.8, "ωB97M-V in C-PCM": -172.4}, "energy_without_thermal_terms_by_ωB97M-V_kJ_per_mol": -214.6, "centre": "Si2", "centre's_charge": 1.66, "centre's_neighbours": [{"atoms": "Si2–Si5", "group": "SiH₄, which leaves", "length_ang": 4.151, "bond_order": 0, "charge": 0.57}, {"atoms": "Si2–F1", "group": "F", "length_ang": 1.656, "bond_order": 0.58, "charge": -0.61, "hydrogen_bonds_accepted": 0}, {"atoms": "Si2–F3", "group": "F", "length_ang": 1.718, "bond_order": 0.48, "charge": -0.66, "hydrogen_bonds_accepted": 0}, {"atoms": "Si2–Si4", "group": "SiH₃", "length_ang": 2.35, "bond_order": 0.87, "charge": 0.24}, {"atoms": "Si2–F6", "group": "F", "length_ang": 1.747, "bond_order": 0.46, "charge": -0.67, "hydrogen_bonds_accepted": 0}, {"atoms": "Si2–O7", "group": "OH", "length_ang": 1.676, "bond_order": 0.71, "charge": -0.91, "hydrogen_bonds_accepted": 0}]}], "barrier": {"at_25_C_kJ_per_mol": {"ωB97M-V": 62.8, "PBE0-D3(BJ)": 67.7, "r²SCAN-D4": 64.8, "LC-ωPBE-D3(BJ)": 82.9, "CCSD(T)": 62.1, "ωB97M-V in C-PCM": 61.2}, "range_over_the_methods_kJ_per_mol": 21.7, "that_range_as_percent_of_ωB97M-V's_barrier": 35, "by_ωB97M-V_it_runs": "from intermediate 1 to held point 3", "its_parts_by_ωB97M-V_kJ_per_mol": {"energy_in_a_vacuum": 73.1, "the_continuum": -4.5, "zero_point_energy": -5.9, "thermal_enthalpy": -1.0, "minus_T_times_entropy": 1.1}, "the_same_rise_by_the_structures'_B3LYP-D4_kJ_per_mol": 80.9, "the_same_rise_in_repeats_kJ_per_mol": {"ωB97M-V/def2-QZVPPD": 58.2, "ωB97M-V by Psi4": 62.8}}, "rates": [{"celsius": 25, "barrier_by_ωB97M-V_kJ_per_mol": 62.8, "log10_of_the_rate_per_second_with_1_mol_per_L_of_etchant": {"ωB97M-V": 1.8, "PBE0-D3(BJ)": 0.9, "r²SCAN-D4": 1.4, "LC-ωPBE-D3(BJ)": -1.7, "CCSD(T)": 1.9, "ωB97M-V in C-PCM": 2.1}}, {"celsius": 80, "barrier_by_ωB97M-V_kJ_per_mol": 62.9, "log10_of_the_rate_per_second_with_1_mol_per_L_of_etchant": {"ωB97M-V": 3.6, "PBE0-D3(BJ)": 2.9, "r²SCAN-D4": 3.3, "LC-ωPBE-D3(BJ)": 0.6, "CCSD(T)": 3.7, "ωB97M-V in C-PCM": 3.8}}], "net_reaction": {"about": "That bond's reaction with the neutral reagent, between separate molecules in the continuum with no explicit water, each at 1 mol/L but for water, which is pure. Against eight measured equilibria, ωB97M-V's net reactions are 28 kJ/mol (109%) too favourable for the four in which HF replaces a borate's OH, and 6 (47%) off on average for the rest. Against the NBS tables (Wagman et al., J. Phys. Chem. Ref. Data 11, Suppl. 2, 1982), ωB97M-V in SMD hydrates a lone HF 14 kJ/mol (43%) too weakly, and a water 4 kJ/mol (16%) too strongly, which by itself makes the side with HF too high.", "smiles": "F + F[Si](F)([SiH3])[SiH3] >> F[Si](F)(F)[SiH3] + [SiH4]", "free_energy_at_25_C_kJ_per_mol": {"ωB97M-V": -158.3, "PBE0-D3(BJ)": -135.7, "r²SCAN-D4": -154.2, "LC-ωPBE-D3(BJ)": -142.3, "CCSD(T)": -155.2, "ωB97M-V in C-PCM": -159.9}, "energy_without_thermal_terms_by_ωB97M-V_kJ_per_mol": -152.3}, "other_saddles_or_held_points": {"about": "These are the structures' own B3LYP-D4 energies, with no thermal terms, above the reactants' complex. None is on the paths above.", "list": [{"between": ["intermediate 1", "an adduct"], "is_a_saddle": true, "energy_kJ_per_mol": -10.8, "changing_bonds_ang": ["Si–F 3.10", "Si–O 2.68", "F–H 1.44", "O–H 1.03"]}]}, "starts_in_the_search": 9308, "doubts": ["Some of these results are doubtful; see the notes after them."], "series": ["Si–SiH₃, with F or SiH₃ on the centre, in which what changes is the number of SiH₃ groups on the centre", "Si(SiH₃)–SiH₃, with H or F on the centre, in which what changes is the number of F groups on the centre", "Si(SiH₃)–SiH₃, with OH or F on the centre, in which what changes is the number of F groups on the centre", "MF₂ with two M′H₃ groups, one of which leaves, in which what changes is the elements M and M′", "Si(SiH₃)F₂–SiH₃ with each etchant"], "structures_ang": {"the separate cluster": ["F 0.910 0.989 1.767", "Si 0.670 0.075 0.439", "F 2.112 -0.649 0.212", "Si 0.292 1.518 -1.384", "Si -0.909 -1.588 0.980", "H 1.452 2.432 -1.536", "H -0.944 2.298 -1.127", "H 0.124 0.700 -2.611", "H -2.196 -0.929 1.316", "H -0.420 -2.374 2.141", "H -1.090 -2.474 -0.197"], "the reactants' complex": ["F 2.361 -0.588 -1.424", "Si 1.031 -0.098 -0.618", "F 1.580 0.099 0.906", "Si -0.512 -1.880 -0.645", "Si 0.426 2.018 -1.460", "F -1.989 1.091 2.036", "O -0.542 -0.720 2.957", "H -0.653 -2.330 -2.053", "H -1.823 -1.410 -0.138", "H 0.001 -2.992 0.192", "H 0.045 1.863 -2.886", "H 1.586 2.938 -1.342", "H -0.725 2.542 -0.685", "H 0.340 -0.562 2.592", "H -1.125 0.029 2.568"], "held point 1": ["F 0.781 -0.440 2.936", "Si -0.208 -0.616 1.648", "F -1.180 -1.851 2.098", "Si -1.545 1.316 1.525", "Si 1.104 -1.376 -0.152", "F -0.008 1.415 -1.409", "O 0.942 0.594 -3.558", "H -2.518 1.203 0.413", "H -0.698 2.523 1.380", "H -2.294 1.406 2.809", "H 0.259 -1.628 -1.342", "H 1.712 -2.665 0.281", "H 2.191 -0.416 -0.447", "H 0.550 0.909 -2.662", "H 0.912 -0.373 -3.519"], "intermediate 1": ["F 0.272 1.406 2.250", "Si 0.618 0.220 1.033", "F 1.983 -0.242 1.857", "Si -1.348 -1.007 1.451", "Si 0.889 1.825 -0.670", "F 1.023 -1.029 -0.206", "O -0.270 -1.600 -2.541", "H -2.236 -0.964 0.253", "H -2.153 -0.517 2.605", "H -1.042 -2.446 1.700", "H 0.780 3.239 -0.214", "H -0.149 1.625 -1.723", "H 2.210 1.674 -1.344", "H -0.763 -0.793 -2.751", "H 0.186 -1.391 -1.699"], "held point 2": ["F 1.873 1.059 -1.589", "Si 1.964 0.095 -0.309", "F 1.764 -1.396 -0.865", "Si 0.688 0.723 1.537", "Si -1.741 0.515 -1.119", "F 3.536 0.129 0.057", "O -1.107 -2.600 0.066", "H 1.659 1.114 2.597", "H -0.100 -0.436 2.003", "H -0.147 1.893 1.192", "H -2.630 0.173 -2.314", "H -2.834 1.102 -0.229", "H -1.202 1.837 -1.655", "H -0.590 -2.549 0.885", "H -1.135 -1.659 -0.256"], "intermediate 2": ["F -1.996 2.167 -2.392", "Si -1.158 1.262 -1.347", "F 0.279 1.177 -2.057", "Si -2.294 -0.732 -0.954", "Si 1.293 -0.870 0.765", "F -0.994 2.255 -0.095", "O 3.794 0.762 2.375", "H -2.572 -0.835 0.495", "H -3.575 -0.680 -1.708", "H -1.467 -1.855 -1.444", "H 0.496 -2.012 1.396", "H 1.527 -1.559 -0.578", "H 0.061 -0.074 0.313", "H 3.559 0.717 3.315", "H 3.048 0.277 1.915"], "held point 3": ["F -3.254 0.871 -0.635", "Si -1.849 0.824 0.153", "F -2.022 1.916 1.316", "Si -0.116 1.301 -1.334", "Si 1.490 -1.816 -0.136", "F -1.895 -0.595 0.893", "O 0.815 0.534 2.193", "H -0.663 2.411 -2.161", "H 0.129 0.124 -2.194", "H 1.086 1.759 -0.614", "H 2.457 -1.627 -1.306", "H 0.382 -2.506 -0.931", "H 2.130 -3.093 0.417", "H 1.022 -0.154 1.493", "H 0.287 0.049 2.846"], "the products' complex": ["F -0.139 -2.768 1.890", "Si -0.128 -1.385 0.979", "F -1.273 -2.093 -0.088", "Si 1.474 -1.172 -0.727", "Si -0.887 2.263 -0.852", "F 1.046 -0.707 2.081", "O -1.265 -0.235 1.421", "H 2.594 -2.132 -0.491", "H 2.088 0.186 -0.745", "H 0.966 -1.440 -2.101", "H -0.687 3.361 -1.832", "H 0.171 2.341 0.182", "H -2.222 2.416 -0.225", "H -0.929 0.399 2.071", "H -0.808 0.965 -1.563"]}, "notes_on_the_results": {"doubts": ["The highest point of the climb is held point 3, and no saddle, so the barrier is only a rough one."]}, "run_times": ["search by a learned potential (OrbMol-v2) plus a model of solvation, 2 runs (11 to 15 atoms): 17 to 1,120 s each on 16 vCPUs (AMD EPYC).", "convergence of saddles, with the descents to their ends, by B3LYP-D4 in C-PCM water, in PySCF, 4 runs (15 atoms): 247 to 1,257 s each on 4 vCPUs (AMD EPYC).", "relaxation of the lowest candidates by B3LYP-D4 in C-PCM water, in PySCF, 9 runs (2 to 15 atoms): 12 to 560 s each on 4 vCPUs (AMD EPYC).", "vibrations by B3LYP-D4 in C-PCM water, in PySCF, 7 runs (15 atoms): 106 to 335 s each on 16 vCPUs (AMD EPYC).", "def2-TZVPD single points in PySCF, in four functionals in SMD water, and in ωB97M-V also in C-PCM and a vacuum, 13 runs (2 to 15 atoms): 11 to 352 s each on 4 vCPUs (AMD EPYC, Intel Xeon).", "vibrations by B3LYP-D4 in C-PCM water, in PySCF, 5 runs (2 to 11 atoms): 7 to 132 s each on 4 vCPUs (AMD EPYC, Intel Xeon).", "search by a learned potential (OrbMol-v2) plus a model of solvation, 4 runs (2 to 8 atoms): 11 to 22 s each on 4 vCPUs (AMD EPYC).", "ωB97M-V/def2-QZVPPD single point in SMD water, in PySCF, 9 runs (4 to 15 atoms): 14 to 235 s each on 4 vCPUs (AMD EPYC, Intel Xeon)."]}